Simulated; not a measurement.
{"subject": "Segregation of P in place of Al to the coincidence interface of RuAl(110) with O-terminated α-quartz SiO2(0001)", "series": ["Guests in place of Al at the coincidence interface of RuAl(110) with O-terminated α-quartz SiO2(0001), in which the guest changes", "P in place of Al at the interfaces of RuAl (CsCl type), in which the other material or the faces that meet changes"], "method": "Plane-wave PAW r²SCAN, at a cutoff of 540 eV, with no spin–orbit coupling, zero-point energy or entropy. The periodic cell has 234 sites and one guest for every 1.26 nm² of the interface, 8.4 Å from its images. Its size is fixed, and its second interface, whose atoms are held, is 13.8 Å away across the RuAl. The learned potential PET-MAD proposed forms at the interface from 77 starts. r²SCAN relaxed 7 of those forms, mostly the likeliest to be lowest. The perfect crystal, in a cell of 128 sites, was searched likewise. Throughout, the perfect crystal included, the guest replaces one Al atom. It may prefer another sort of site, which isn't compared here. A guest beside a vacancy wasn't tried, and a large one may lie lower there. Nor was it tried on the sites of the SiO2 or inside that, where it may lie lower. Relaxations ran to 0.015 eV/Å, looser than the program's default, on 3 k-points with a Gaussian smearing of 0.25 eV. Each energy is a single point on 19 k-points, at a smearing of 0.15 eV, with a search for lower electronic states, extrapolated to no smearing. In those the program solves a few k-points and interpolates to the rest, which isn't its default, and the search's trials take a coarser mesh. The other cells' meshes are about as dense. The other methods are such single points on r²SCAN's lowest structures, scaled to their own volume of RuAl: PBEsol (510 eV, lengths × 0.9975) and RPBE (510 eV, lengths × 1.0131). Neighbours are an element's atoms up to 1.25 times as far as its nearest. A Bader charge is left out where the program warned that the basins are ill-defined. A segregation energy is a form's energy less that of the guest's lowest form in the perfect crystal, so a negative one means that the interface binds it. Whether the guest would dissolve or precipitate isn't tested.", "known_errors": "In our tests on 6 cases at interfaces, twice the area moved the lowest segregation energy by 0.04 eV on average (8% of the mean size, and at most 0.11 eV), and the change in the work of separation by 0.07 eV on average (8% of the mean size, and at most 0.18 eV). Harder searches on other potentials found a form over 0.05 eV lower, in the bulk or at the interface, in none of 20 random cases, and on the faces in 4 of 20. None of those tests had a compound wire or SiO2. ", "lab_check": "Too few measurements could be compared to pass or fail our segregation energies at interfaces. Against the only one, a loosely measured enthalpy at Al's interface with Al₂O₃, r²SCAN bound the guest too weakly, by 57% of the measured size.", "clean_interface": {"method": "r²SCAN", "surface_cells_of_wire_and_partner": [10, 6], "angle_between_their_shortest_lattice_vectors_deg": 0.0, "wire_strain_percent": 0, "partner_principal_strains_percent": [1.1, -1.0], "wire_thickness_A": 13.8, "partner_thickness_A": 10.7, "wire_atoms_in_a_full_layer": 20, "wire_atoms_added_at_the_interface": 12, "wires_outer_layers": [{"atoms": 12, "spacing_from_the_partners_first_layer_A": 1.12}], "pairs_across_the_interface": {"Al-O": {"shortest_A": 1.73, "within_2.24_A": {"pairs_per_nm2": 15.1, "mean_A": 1.89}}, "Al-Si": {"shortest_A": 2.64, "within_2.78_A": {"pairs_per_nm2": 0.8, "mean_A": 2.64}}, "Ru-O": {"shortest_A": 2.17, "within_2.54_A": {"pairs_per_nm2": 1.6, "mean_A": 2.18}}, "Ru-Si": {"shortest_A": 3.04, "within_3.08_A": {"pairs_per_nm2": 0.8, "mean_A": 3.04}}}, "work_of_separation_J_m2": 6.27, "parted_face": "The faces keep the interface's own arrangement or number of atoms, so they aren't both perfect.", "work_of_adhesion_against_a_perfect_face_J_m2": 5.44, "work_of_parting_one_layer_within_the_wire_J_m2": 3.55, "bonds_that_the_partners_bare_face_formed_A": {"O-O": [1.61, 1.61, 1.61, 1.61, 1.61, 1.62]}, "partner": "Every layer of it has distorted, by 0.17 to 1.03 Å.", "doubts": ["Some of these results are doubtful; see the notes after them."], "found_by": "learned potentials' searches over translations and the number of the wire's formula units, with the lowest forms relaxed in r²SCAN. The orientation and termination were chosen, and the interface was kept sharp.", "antisites": "The clean interface already has Ru on sites of the crystal's Al (2.4 to 2.6 Å from the plane). Sites here are named by their atoms in the clean cell. So a guest or vacancy in such an atom's place is really on the other sublattice, and its binding includes that antisite's removal, while the other element in its place restores the crystal's order.", "notes_on_the_results": {"doubts": ["It has an electronic state 0.10 eV a cell below the one in which it was relaxed."]}}, "doubts": ["Some of these results are doubtful; see the notes after them."], "in_the_perfect_crystal": [{"form": "in place of Al", "r²SCAN": {"site_without_the_guest": {"neighbours": "8 Ru at a mean 2.58 Å and 6 Al at a mean 2.98 Å", "Voronoi_volume_A3": 13.3}, "guest_to_neighbours_A": {"Ru": [2.48, 2.48, 2.48, 2.48, 2.48, 2.48, 2.48, 2.48], "Al": [3.07, 3.07, 3.07, 3.07, 3.07, 3.07]}, "guest_Voronoi_volume_A3": 12.3, "largest_move_of_the_host_A": 0.1, "guest_Bader_charge_e": -0.27}}], "at_the_interface": [{"form": "in place of Al, 2.6 Å from the plane", "such_places_per_nm2": 0.79, "r²SCAN": {"site_without_the_guest": {"neighbours": "7 Ru at a mean 2.57 Å and 6 Al at a mean 3.06 Å", "Voronoi_volume_A3": 14.6}, "guest_off_that_site_A": 0.36, "guest_to_neighbours_A": {"Ru": [2.3, 2.31, 2.37, 2.39, 2.39, 2.41, 2.66], "Al": [2.79, 3.01, 3.05]}, "guest_Voronoi_volume_A3": 12.6, "largest_move_of_the_host_A": 0.73, "guest_Bader_charge_e": -0.28, "segregation_energy_eV": -0.42}}, {"form": "in place of Al, 2.6 Å from the plane", "such_places_per_nm2": 0.79, "r²SCAN": {"site_without_the_guest": {"neighbours": "7 Ru at a mean 2.55 Å, 6 Al at a mean 3.18 Å and 2 O at a mean 3.56 Å", "Voronoi_volume_A3": 14.6}, "guest_to_neighbours_A": {"Ru": [2.31, 2.38, 2.38, 2.38, 2.4, 2.41, 2.71], "Al": [2.88, 2.94, 2.98, 3.5]}, "guest_Voronoi_volume_A3": 12.9, "largest_move_of_the_host_A": 0.58, "guest_Bader_charge_e": -0.27, "segregation_energy_eV": -0.3}}, {"form": "in place of Al, 2.6 Å from the plane (the roomiest site)", "such_places_per_nm2": 0.79, "r²SCAN": {"site_without_the_guest": {"neighbours": "7 Ru at a mean 2.65 Å and 5 Al at a mean 3.15 Å", "Voronoi_volume_A3": 17.2}, "guest_to_neighbours_A": {"Ru": [2.36, 2.37, 2.44, 2.44, 2.49, 2.52], "Al": [2.83, 3.0, 3.01, 3.31]}, "guest_Voronoi_volume_A3": 15.6, "largest_move_of_the_host_A": 0.12, "guest_Bader_charge_e": -0.32, "segregation_energy_eV": -0.13}}, {"form": "in place of Al, 2.6 Å from the plane", "such_places_per_nm2": 0.79, "r²SCAN": {"site_without_the_guest": {"neighbours": "7 Ru at a mean 2.65 Å and 5 Al at a mean 3.10 Å", "Voronoi_volume_A3": 17.1}, "guest_to_neighbours_A": {"Ru": [2.35, 2.37, 2.43, 2.48, 2.49, 2.51], "Al": [2.88, 2.98, 2.99, 3.23]}, "guest_Voronoi_volume_A3": 15.6, "largest_move_of_the_host_A": 0.14, "guest_Bader_charge_e": -0.32, "segregation_energy_eV": -0.07}}, {"form": "in place of Al, 0.6 Å from the plane", "such_places_per_nm2": 0.79, "r²SCAN": {"site_without_the_guest": {"neighbours": "1 O at a mean 1.89 Å and 6 Ru at a mean 2.65 Å", "Voronoi_volume_A3": 15.4}, "guest_off_that_site_A": 0.54, "guest_to_neighbours_A": {"Ru": [2.28, 2.3, 2.35, 2.44, 2.45], "O": [2.86, 3.35, 3.54, 3.54, 3.55], "Al": [3.0, 3.11]}, "guest_Voronoi_volume_A3": 15.6, "largest_move_of_the_host_A": 0.56, "guest_Bader_charge_e": -0.18, "segregation_energy_eV": -0.06}}, {"form": "in place of Al, 2.8 Å from the plane", "such_places_per_nm2": 0.79, "r²SCAN": {"site_without_the_guest": {"neighbours": "6 Ru at a mean 2.55 Å, 6 Al at a mean 2.84 Å and 1 O at a mean 3.23 Å", "Voronoi_volume_A3": 13.8}, "guest_to_neighbours_A": {"Ru": [2.3, 2.33, 2.42, 2.45, 2.46, 2.72], "Al": [2.61, 2.72, 2.97, 3.01, 3.03, 3.05]}, "guest_Voronoi_volume_A3": 12.9, "largest_move_of_the_host_A": 0.16, "segregation_energy_eV": -0.02}}], "lowest_form": {"segregation_energy_eV": {"r²SCAN": -0.42, "PBEsol": -0.32, "RPBE": -0.43}, "agreement": "The methods agree on the sign. In r²SCAN, PBEsol and RPBE the interface binds the guest. They span 0.11 eV, or 26% of the largest."}, "cohesion": {"method": "The cell is parted between its two materials by 13 Å of vacuum, with a dipole correction, and relaxed. The change in the work of separation is the guest's energy on the faces less that in its lowest form at the interface (Rice and Wang's measure), so a positive one strengthens it and a negative one embrittles it. This is ideal brittle parting, with no plasticity, and it matters only as far as the guest gathers there. r²SCAN relaxed 5 of the potential's forms on the faces. The two materials stay joined at the cell's second interface.", "lab_check": "This sort missed its lab check, of the sign of a guest's effect on adhesion. With the guest in the lowest form that counted on either face, r²SCAN (in some cases r²SCAN+rVV10) had the right sign in 12 of 13 cases where it lowers a measured adhesion, and in 6 of 11 where it raises one (3 of 11 before we found values on oxides' faces unsound, and stopped counting them). With the guest kept on the wire's face those were 9 of 13 and 9 of 11. Most of the measurements are loose, and a bare face can be far more reactive than a real one.", "doubts": ["The bare oxygen-rich face is far more reactive than a real one, and the lowest way of pairing its oxygens wasn't searched for.", "Some of these results are doubtful; see the notes after them."], "with_the_guest_on_the_face_of_the_wire": {"form": "in place of Al, 0.3 Å beneath the outermost plane of the face of RuAl, though open to the vacuum", "r²SCAN": {"site_without_the_guest": {"neighbours": "4 Ru at a mean 2.54 Å and 3 Al at a mean 2.97 Å"}, "guest_to_neighbours_A": {"Ru": [2.3, 2.31, 2.43, 2.47], "Al": [2.82, 2.96, 3.27]}, "largest_move_of_the_host_A": 0.16, "guest_Bader_charge_e": -0.36, "change_in_work_function_eV": 0.03, "segregation_energy_eV": -0.58}, "change_in_work_of_separation_eV_per_guest": {"r²SCAN": -0.16, "PBEsol": -0.03, "RPBE": -0.2}, "at_this_coverage": {"r²SCAN": {"J_m2": -0.02, "percent_of_the_clean_work": -0.3}}, "agreement": "In r²SCAN and RPBE it lowers the work of this parting, which may not be the easiest. In PBEsol the value is within 0.05 eV of zero. They span 0.17 eV, or 85% of the largest."}, "with_the_guest_on_the_face_of_the_other_material": "No value is given. That parting may be the easier one.", "notes_on_the_results": {"doubts": ["In r²SCAN and RPBE, on the faces, the cell without the guest is magnetic, which may be an artefact.", "The clean RuAl parts more easily within itself, so this isn't where the joint would break, and its own atoms may also gain by staying on the other face.", "So its faces are metastable, and the value of a guest that disturbs them is unsure by up to about 1.3 eV."]}}, "structure": {"about": "The lowest form at the interface, relaxed in r²SCAN, in Å, from the guest outwards. The interface is normal to z.", "cell": [[0.0, 8.436, 0.0], [-14.914, 0.0, 0.0], [-0.48, -0.466, 24.499]], "atoms": "P 0.00 0.00 0.00; Ru -1.14 -0.45 1.94; Ru 1.40 -0.09 -1.84; Ru -1.59 -0.13 -1.75; Ru 1.26 -2.00 0.33; Ru -1.46 1.88 0.23; Ru 1.41 1.91 0.38; Ru -1.49 -2.20 0.08; Al -0.03 2.01 -1.93; Al -0.02 -2.25 -1.99; Al 3.05 -0.02 0.09; Ru -3.28 -0.13 0.34; Al 0.18 -2.50 2.54; Al 0.00 2.80 2.21; Al 2.83 -1.57 2.25; Al -0.07 -0.13 -3.99; Al 2.95 1.99 -1.81; Al -3.06 1.96 -1.81; Al 2.90 -2.20 -1.83; Al -2.70 1.87 2.47; Al 3.00 1.75 2.35; Ru -0.13 4.19 0.21; Al -2.97 -2.19 2.13; Al -3.07 -2.27 -1.90; O -2.49 0.39 3.51; O 1.50 -1.76 3.66; O 2.95 0.11 3.27; O -1.32 2.57 3.55; Ru 1.45 1.98 -3.96; Ru -1.56 1.98 -3.95; Ru 1.44 4.10 -1.83; Ru -1.55 4.06 -1.85; Ru 1.46 -2.24 -3.99; Ru -1.55 -2.27 -3.96; Ru 4.30 -2.21 0.41; Ru 4.47 -0.13 -1.88; Ru -2.70 4.09 0.46; Ru -4.56 -0.16 -1.84; Si 1.99 -0.44 4.48; Al 2.94 -0.13 -3.96; Ru 4.52 2.04 0.39; Al -3.01 -0.16 -3.99; Al 2.84 4.12 0.31; Ru -4.57 2.00 0.47; O 0.88 0.61 5.00; Ru -4.59 -2.37 0.28; O 0.25 -4.08 3.42; Si -3.38 -0.53 4.48; O -4.10 -1.63 3.51; O 3.19 2.81 3.73; Al -0.01 4.08 -3.98; Ru -5.89 -0.19 0.29; Al 5.89 -0.18 0.31; Si -0.73 3.71 4.55; Ru -4.43 3.78 2.08; O -2.44 -1.24 5.60; Ru 1.46 -0.16 -6.07; Ru 4.41 1.97 -3.97; Ru -4.47 4.04 -1.67; Ru 4.34 4.11 -1.85; Ru -1.55 -0.15 -6.08; Ru -4.53 1.92 -3.91; Ru 4.41 -2.24 -3.95; Al -0.02 1.94 -6.09; Ru -4.54 -2.25 -3.93; Al 2.93 4.08 -4.00; Al -3.08 4.07 -3.97; Al -0.07 -2.25 -6.08; O 2.82 -0.95 5.77; O 0.17 3.08 5.71; Al 5.88 1.99 -1.89; Si 0.65 1.64 6.26; Al 5.90 -2.24 -1.81; Al -6.03 1.99 -1.81; O -1.84 -3.74 5.14; Al -5.81 -1.98 2.53; Al 5.74 -2.59 2.36; Al -6.06 -2.29 -1.85; Al -6.33 1.29 2.39; O -4.48 0.38 5.24; O 3.58 -3.33 4.97; Al 2.91 1.96 -6.08; Si -1.88 -2.58 6.30; Al -3.06 1.96 -6.08; Al 5.92 -0.14 -3.99; Al -3.02 -2.27 -6.08; Al 2.96 -2.27 -6.11; Si 4.27 3.77 4.39; Al 5.86 4.18 0.09; Al 6.27 2.77 2.35; Al -6.06 -0.16 -3.98; O -0.38 -2.40 6.85; O 5.97 -1.64 3.79; O -0.53 1.10 7.21; Ru -1.51 4.04 -6.04; Al -6.22 4.07 0.28; Ru 1.42 4.08 -6.10; Si 3.30 -2.41 6.28; Ru 4.41 -0.15 -6.07; O -6.70 -0.26 3.41; O 2.05 1.82 7.03; Ru -4.51 -0.16 -6.08; Ru 7.33 1.94 0.30; O 5.47 4.15 3.29; O -5.75 -3.61 3.47; Ru 7.43 -0.14 -1.79; O -3.03 1.94 6.75; Ru 7.40 -2.24 0.41; Si -4.53 1.67 6.21; O 6.08 0.69 4.95; O -5.13 2.91 5.35; O 5.04 3.03 5.61; Al -0.06 -0.16 -8.13; O 2.15 -3.04 7.24; Al 5.88 4.07 -3.93; Al -5.98 4.06 -3.92; Si -1.95 1.48 7.90; Si 6.96 -0.59 4.46; O -7.14 2.56 3.60; Si 0.72 -2.83 7.97; Ru 4.42 4.05 -6.07; Si 5.67 1.67 6.18; Si -6.29 3.68 4.49; Ru -1.55 1.94 -8.20; Ru -4.53 4.06 -6.04; O -2.84 -3.04 7.51; O 4.59 1.04 7.21; Ru 7.41 1.96 -3.94; Ru 1.48 1.93 -8.28; Ru 1.42 -2.26 -8.20; Ru 7.40 4.07 -1.85; Ru 7.39 -2.26 -3.94; Ru -1.53 -2.27 -8.24; Al 5.92 1.95 -6.07; Al 2.96 -0.17 -8.18; Al -5.99 1.95 -6.05; Si 3.22 1.32 8.02; Al 5.90 -2.26 -6.05; Al -3.03 -0.18 -8.22; O 4.69 -2.23 7.06; Al -6.03 -2.26 -6.07; O -2.41 0.14 8.66; O -5.31 -2.59 6.82; Al -0.05 4.05 -8.22; O 2.78 -0.05 8.73; O 0.78 -1.66 9.07; O -7.25 -1.23 5.77; O -5.47 1.33 7.49; Ru 4.38 1.97 -8.20; Al -2.92 4.09 -8.07; O -1.82 2.71 8.94; Al 2.88 4.08 -8.13; Ru 7.41 -0.16 -6.08; Si -4.34 -2.82 8.09; Ru -4.50 -2.30 -8.20; Ru 4.48 -2.32 -8.27; O 0.28 -4.20 8.72; Ru -4.53 2.02 -8.33; Si -6.88 -2.64 6.45; O -7.21 -3.92 5.53; Si 1.72 -0.59 9.82; Al 5.85 -0.12 -8.10; Al -5.94 -0.17 -8.12; O 3.41 2.44 9.18; O 7.00 2.04 6.99; O -4.38 -1.54 9.07; Ru 1.37 -0.09 -10.21; Ru 7.40 4.06 -6.00; Si 5.65 -2.70 8.27; Si -3.39 -0.48 9.79; Al -0.10 2.22 -10.16; Ru -1.28 -0.23 -10.32; O 0.84 0.61 10.42; Si -0.83 3.68 9.78; Al -0.03 -2.54 -10.24; Al 2.87 -2.12 -10.12; Al -2.89 1.65 -10.23; Si -6.92 1.56 8.15; Al 5.98 4.03 -8.09; Al -3.05 -2.11 -10.25; Al -6.10 4.10 -8.06; O -4.82 -4.12 8.91; O 7.18 -2.81 7.81; O 5.19 -4.15 8.78; Al 3.03 1.84 -10.50; O 5.58 -1.61 9.46; O -1.62 -3.51 10.43; Ru 4.51 -0.20 -10.27; Ru 7.47 1.91 -8.18; Ru 1.66 4.03 -10.36; O -4.26 0.73 10.41; Ru 7.37 -2.22 -8.23; Ru -1.84 4.05 -10.38; Ru -4.65 -0.16 -10.30; Si 4.20 3.65 9.87; O -2.59 -1.20 10.99; O -0.19 2.86 11.00; O 2.51 -1.25 11.05; O 3.20 -3.66 10.44; O -7.48 0.19 8.81; Ru -4.52 3.90 -9.99; Ru 4.46 4.01 -10.08; O 0.10 1.28 -11.69; Si 0.52 1.59 11.67; O -6.85 2.69 9.29; Al 5.97 1.89 -10.07; O -0.33 -1.66 -11.80; Si 6.54 -0.43 9.99; Al -5.92 -2.41 -10.20; O 5.58 0.67 10.67; Si -2.01 -2.55 11.68; Si -5.88 3.77 10.00; Al 5.85 -2.35 -10.54; O 2.46 -2.76 -11.75; Al -6.19 1.92 -10.48; Si 3.04 -2.63 11.68; O -2.74 2.40 -11.87; O -2.58 -2.87 -11.84; O 2.27 2.60 -11.98; Ru 7.38 -0.29 -10.08; O 4.76 1.83 -11.56; O 5.10 3.16 11.14; Si -4.52 1.65 11.71; O -5.09 3.07 11.21; O -5.12 -1.76 -11.80; O -5.14 1.38 -11.84; O 4.85 -1.81 -11.96; O -6.78 -3.48 10.61; Si 5.44 1.76 11.83; Ru 7.40 4.05 -10.17; O -7.38 -0.98 11.13; Si -6.90 -2.37 11.77; O 7.20 2.29 -11.66; O 7.44 -2.38 -11.54"}, "notes_on_the_results": {"doubts": ["In r²SCAN, at the interface, the final single point has forces of up to 0.25 eV/Å, so the form may lie somewhat lower.", "In r²SCAN and RPBE, at the interface, the cell without the guest is magnetic, which may be an artefact."]}, "run_times": ["relaxations with the learned potential PET-MAD, which propose the guest's sites, 3 runs (128 to 234 atoms): 54 to 977 s each on 16 vCPUs (AMD EPYC, Intel Xeon).", "r²SCAN relaxation, 2 runs (128 atoms): 144 to 159 s each on 8 vCPUs (AMD EPYC, Intel Xeon).", "r²SCAN single point, with a search for lower electronic states, in the DFT code, 5 runs (128 to 234 atoms): 33 to 161 s each on one H100.", "r²SCAN single point, with a search for lower electronic states, in the DFT code (128 atoms): 397 s on 16 vCPUs (AMD EPYC).", "PBEsol stresses of the perfect crystal, for its lattice, in the DFT code (2 atoms): 5 s on 16 vCPUs (AMD EPYC).", "PBEsol single point, with a search for lower electronic states, in the DFT code (128 atoms): 84 s on 16 vCPUs (AMD EPYC).", "PBEsol single point, with a search for lower electronic states, in the DFT code (128 atoms): 25 s on one H200.", "RPBE stresses of the perfect crystal, for its lattice, in the DFT code (2 atoms): 5 s on 16 vCPUs (AMD EPYC).", "RPBE single point, with a search for lower electronic states, in the DFT code (128 atoms): 175 s on 16 vCPUs (AMD EPYC).", "RPBE single point, with a search for lower electronic states, in the DFT code (128 atoms): 24 s on one H200.", "r²SCAN relaxation, 12 runs (234 atoms): 197 to 676 s each on 16 vCPUs (AMD EPYC, Intel Xeon).", "r²SCAN single point, with a search for lower electronic states, in the DFT code, 7 runs (234 atoms): 1,329 to 2,751 s each on 32 vCPUs (AMD EPYC, Intel Xeon).", "PBEsol single point, with a search for lower electronic states, in the DFT code, 4 runs (234 atoms): 41 to 64 s each on one H100.", "PBEsol single point, with a search for lower electronic states, in the DFT code (234 atoms): 530 s on 32 vCPUs (Intel Xeon).", "RPBE single point, with a search for lower electronic states, in the DFT code, 4 runs (234 atoms): 48 to 73 s each on one H100.", "RPBE single point, with a search for lower electronic states, in the DFT code (234 atoms): 902 s on 32 vCPUs (AMD EPYC).", "r²SCAN relaxation, in which at least one calculation stopped for want of memory, 5 runs: 772 to 2,960 s each on 16 vCPUs (AMD EPYC, Intel Xeon).", "r²SCAN relaxation (234 atoms): 1,301 s on 32 vCPUs (Intel Xeon).", "r²SCAN relaxation, 6 runs (234 atoms): 66 to 88 s each on one H100."]}